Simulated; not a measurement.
{"formula": "WRu3", "space_group": "Pmm2", "property": "surface energy and work function", "of": {"face": "(0 1 0)", "terminations": ["WRu, with 2 Ru at 2.17 Å beneath it as cut", "2 Ru, with WRu at 2.17 Å beneath it as cut"]}, "method": {"name": "r²SCAN on a slab", "program": "dft", "known_error": "In our r²SCAN tests, work functions were 0.2 eV too low on average and up to 0.7 (37 faces of 16 crystals), and five elements' mean surface energies within 21% of measurement; compounds' are untested."}, "notes": ["The surface stress is rough: in our test on one face of a metal, it went from 0.8 to 1.9 N/m with the mesh and the thickness.", "The cut breaks 23.1 Ru–Ru (2.67 to 2.71 Å) and 23.1 W–Ru (2.69 Å) bonds per nm², for the two new faces together.", "The slab's two sides differ, so its energy and stress are their means, and any pair of numbers is in the order of the terminations.", "The slab is bare and stoichiometric. A learned potential (PET-OMat) chose its cut and starting positions, from which r²SCAN relaxed it, with its middle held. A reconstruction may have been missed, and no other thickness was tried.", "The values leave out spin–orbit coupling."], "caution": "The crystal's structure or ground state is in some doubt; see the notes after the results.", "structure": {"cell": {"a": 2.76, "b": 4.34, "c": 4.704}, "sites": [["W", "1a", 0, 0, 0], ["Ru", "1b", 0, 0.5, 0.3389], ["Ru", "1c", 0.5, 0, 0.4891], ["Ru", "1d", 0.5, 0.5, 0.8341]], "relaxed_in": "r²SCAN", "starting_structure": "a calculated one from the Alexandria database", "slab": {"atoms": 16, "thickness_A": 17.4, "surface_cell": {"a": 2.76, "b": 4.7, "gamma": 90.0}}}, "values": {"mean_surface_energy_J_per_m2": 2.65, "work_function_eV": [4.98, 4.58], "mean_tensile_surface_stress_averaged_over_directions_N_per_m": 3.0, "outer_atoms_move_out_from_slab_middle_A": [{"W": -0.08, "Ru": -0.03}, {"Ru": -0.1}]}, "ground_state": {"method": "r²SCAN", "program": "dft", "energy_above_hull_meV_per_atom": 40, "magnetic_order": "none"}, "notes_on_the_results": {"notes": ["The remaining notes are on the crystal's structure and ground state.", "The crystal lies 40 meV per atom above another structure of this formula, one from the Materials Project in space group P6_3/mmc."]}, "run_times": {"this_property": ["The learned potential PET-OMat, first guess at the structure, which DFT may not use (4 atoms): 13 s on 4 vCPUs (AMD EPYC).", "The learned potential PET-OMat, screening and relaxations of candidate slabs, 3 runs (at most 112 atoms): from 21 s (1 face) to 86 s (12 faces) on 16 vCPUs (AMD EPYC), summing to 2.2 min.", "r²SCAN relaxation in a fixed cell, 4 runs (cell with vacuum): from 20 s (12 atoms, 126 k-points, 6 steps) to 89 s (40 atoms, 42 k-points, 5 steps) on 16 vCPUs (AMD EPYC), summing to 3.0 min.", "r²SCAN single point, 4 runs: from 27 s (8 atoms, 2,100 k-points) to 1.9 min (40 atoms, 100 k-points, cell with vacuum) on 16 vCPUs (AMD EPYC), summing to 3.7 min.", "r²SCAN single point, 4 runs: from 29 s (4 atoms, 3,780 k-points) to 39 s (12 atoms, 260 k-points, cell with vacuum) on 4 vCPUs (AMD EPYC), summing to 2.2 min.", "Together these used 2.5 vCPU-hours.", "These runs were for 4 cuts of its faces together."]}}